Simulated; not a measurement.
{"property": "adsorption energy beyond DFT", "adsorbate": "Hacac", "adsorbate_name": "acetylacetone (enol)", "adsorbate_formula": "C5H8O2", "surface": "bare α-Al₂O₃(0001)", "series": ["Adsorption of Hacac on bare oxides, changing the oxide", "Adsorption of Hacac on bare Al₂O₃, changing its form and face", "Adsorption of Hacac on α-Al₂O₃(0001), changing how the surface is ended"], "definition": "The energy of the slab with one adsorbate, less those of the relaxed clean slab and the free adsorbate, so that a negative one means binding. It has no zero-point, thermal or spin–orbit term.", "slab": "The slab was cut from the bulk crystal, with 4 Al–O₃–Al layers, of which the lowest is held. Its back is bare and relaxed. Its cell has 56 Al and 84 O, and one adsorbate on one side, which is 0.73 per nm².", "structures": "A value beyond DFT is from single points on r²SCAN+rVV10's lattice and structures, and not at its own minimum. The structure with the adsorbate is the lowest found in which it stays whole, from poses that learned potentials proposed. 2 of its O are each bonded to 1 Al of the surface.", "methods": {"RPA": "Exact exchange and the RPA's correlation on PBEsol's orbitals, with PAW, cutoffs of 570 eV for the orbitals and 200 eV for the response, and the DFT code's own corrections for that cutoff and for the mesh. It takes the whole slab, without spin, in a cell 22 Å high, with the Γ point, and the free adsorbate in a box. rSE adds renormalised single excitations.", "the functionals": "Plane-wave PAW DFT, with a dipole correction and Gaussian smearing of 0.01 eV, extrapolated to none. r²SCAN+rVV10 relaxed the slabs at a cutoff of 570 eV with the Γ point. rev-vdW-DF2, RPBE-D3, HSE06-D3 and ωB97M-V are self-consistent single points on those structures, at 510 eV (570 for ωB97M-V). D3 is the dftd3 library's, with zero damping for RPBE and Becke–Johnson damping for HSE06. The free adsorbate is in a box, at Γ, relaxed from a conformer that the learned potential OrbMol chose. The DFT code's cutoffs are the middle of a smooth edge, and its single points have its search for lower electronic states. The slab's runs have no spin, and that with the adsorbate was tested for a magnetic state."}, "known_errors": {"beyond DFT": "Against 25 measured energies of small molecules on bare MgO, TiO₂ and ZnO, RPA+rSE erred by 0.15 eV (24%) on average, nearly all by binding too strongly, which met our marks; RPA erred by 0.09 eV (15%) on average, which met our marks; r²SCAN+rVV10 erred by 0.12 eV (20%) in the same cases. In 76 adsorptions on covalent faces, mostly weak ones (with a median of 0.4 eV), correcting a cluster to CCSD(T) moved RPA+rSE by 0.03 eV (6%) on average, and the RPA alone lay 0.09 eV (17%) from the result. In tests of convergence alone, a finer mesh or a higher response cutoff moved the RPA by 0.01 eV (1%) on average.", "the functionals": "Against 25 measured energies of small molecules on bare MgO, TiO₂ and ZnO, r²SCAN+rVV10 passed our check. It missed them by 0.12 eV on average (20% of their mean), always binding too strongly, and changes between like cases by 0.08 eV (23%). The other methods' errors in the energies were 9% in rev-vdW-DF2, 17% in RPBE-D3, 24% in HSE06-D3 and 19% in ωB97M-V. In 76 adsorptions of molecules on silicon and, less often, its oxide and nitride, mostly weak ones, the mean differences from our values corrected to CCSD(T) were 8% (0.05 eV) for r²SCAN+rVV10, 10% for rev-vdW-DF2, 12% for ωB97M-V, 15% for RPBE-D3 and 17% for HSE06-D3. In 70 random cases, two searches that were at least as thorough as this one differed by over 0.05 eV in five (by up to 1.2 eV, or about 50%), and in a sixth only one of them found a minimum with the molecule whole. So a lower structure is missed in a few per cent or more. In 25 cases, 1.3 to 2 times the area moved the energy by 0.02 eV on average (1%), and 0.19 at most. In 27 cases on nine crystalline faces, a slab half as thick again moved it by 0.01 eV on average (1%) and 0.08 at most, but on rutile TiO₂(110) the thickness moved it by up to 0.3 eV (12%)."}, "notes": ["In r²SCAN+rVV10 the search also met a lower product of a reaction, so the whole adsorbate is at best metastable."], "adsorption_energy_eV": {"RPA+rSE": -2.04, "RPA": -1.75, "r²SCAN+rVV10": -2.11, "rev-vdW-DF2": -1.85, "RPBE-D3": -1.8, "HSE06-D3": -2.15, "ωB97M-V": -2.17}, "agreement": "All the methods agree on the sign.", "parts_of_RPA+rSE_eV": {"without_correlation": -0.63, "RPA_correlation": -1.12, "single_excitations": -0.29}, "structure": {"about": "In Å, from the slab's nearest atom, with z along the outward normal.", "cell_ang": [[12.576, 0.0, 0.0], [-6.288, 10.891, 0.0], [0.0, 0.0, 28.0]], "adsorbate": ["C 0.99 1.92 2.44", "C -0.43 1.55 2.29", "O -0.73 0.46 1.72", "C -1.43 2.48 2.71", "C -2.76 2.46 2.39", "C -3.68 3.59 2.60", "O -3.34 1.41 1.77", "H 1.32 2.29 1.46", "H 1.59 1.03 2.65", "H 1.16 2.69 3.19", "H -1.08 3.37 3.21", "H -4.65 3.24 2.94", "H -3.26 4.31 3.30", "H -3.83 4.07 1.62", "H -2.64 0.79 1.44"], "nearest_atoms_of_the_slab": ["Al 0.00 0.00 0.00", "O -2.83 0.93 -0.59", "Al -4.37 1.52 -0.13", "O 2.37 2.03 -0.48", "O -4.67 3.16 -0.47", "O -3.73 5.59 -0.47", "O -0.19 1.61 -0.58", "O 0.76 4.05 -0.49", "O -1.22 -1.07 -0.54", "O -2.12 3.54 -0.49", "Al 0.97 2.55 -1.65", "O -3.78 -1.46 -0.49", "Al 3.69 3.09 -0.54", "Al -1.70 2.03 -1.42", "Al -3.51 4.10 -1.64", "O 1.57 -0.57 -0.45", "Al -5.31 6.21 -0.47", "O -5.67 0.48 -0.47", "Al -2.60 -0.54 -1.69", "Al 2.73 0.49 -1.32", "O -6.60 5.12 -0.49", "Al -0.82 4.64 -0.54", "O 3.40 4.75 -0.49", "Al -6.18 3.58 -1.34"]}, "run_times": ["the RPA on PBEsol's orbitals, in the DFT code, 2 runs (140 to 155 atoms): 66 to 71 s each on one H200.", "the RPA on PBEsol's orbitals, for the free adsorbate, in the DFT code (15 atoms): 66 s on one H100."]}